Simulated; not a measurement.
{"formula": "Y3GaS6", "space_group": "Cmc2_1", "property": "band gap", "method": {"name": "HSE06, without phonons or spin–orbit coupling, but for the values that name the coupling", "program": "dft", "known_error": "In our tests on 150 semiconductors to which it gave 1 to 4 eV, HSE06 missed the measured gap by 0.3 eV on average, and was up to about 1 eV too narrow in ionic ones."}, "notes": ["Coordinates of k are in the reciprocal axes of the conventional cell."], "values": {"band_gap_eV": 3.09, "gap_type": "indirect, but nearly direct", "valence_top_at": "Γ", "conduction_bottom_at": "zone-boundary point k = (0, 1, 0)", "least_direct_gap_eV": 3.11, "least_direct_gap_at": "zone-boundary point k = (0, 1, 0)", "band_gap_with_spin_orbit_eV": 3.09}, "measured": ["Measured: band gap 2.88 eV (powder, optical absorption edge)."], "structure": {"cell": {"a": 10.695, "b": 13.288, "c": 6.451}, "sites": [["Y", "4a", 0, 0.0984, 0], ["Y", "8b", 0.185, 0.4002, 0.0873], ["Ga", "4a", 0, 0.2995, 0.6249], ["S", "4a", 0, 0.2832, 0.2757], ["S", "4a", 0, 0.459, 0.7689], ["S", "8b", 0.1626, 0.0299, 0.2927], ["S", "8b", 0.1647, 0.2331, 0.8024]], "relaxed_in": "r²SCAN", "starting_structure": "a calculated one from the Materials Project"}, "ground_state": {"method": "r²SCAN", "program": "dft", "energy_above_hull_meV_per_atom": 0, "band_gap_eV": 2.5, "magnetic_order": "none"}, "notes_on_the_results": {"notes": ["Spin–orbit coupling doesn't change the gap in r²SCAN on this structure, and so is taken not to change HSE06's."]}, "run_times": {"this_property": ["HSE06 single point with band energies (20 atoms, 36 k-points, bands at 3 k-points): 1.9 min on 32 vCPUs (Intel Xeon).", "r²SCAN+SOC single point with band energies (20 atoms, 24 k-points, with a search for the band edges): 8.9 min on 16 vCPUs (AMD EPYC).", "Together these used 3.4 vCPU-hours.", "Of these, the runs added for a study of the band edges with spin–orbit coupling used 2.4 vCPU-hours."]}}